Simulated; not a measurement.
{"material": "amorphous SiO₂/largely crystalline HfO₂ with an oxide layer of 75% Pm and 25% W", "family": "dipole layers between amorphous silica and largely crystalline hafnia", "design": {"dopant": "W", "codopant": "Pm", "share": 75}, "added_cations_1e14_per_cm2": {"Pm": 5.44, "W": 1.81}, "method": "Learned potentials made this structure. NEP89 quenched the two films, and PET-MAD relaxed them, and then, with every mass set to 25 u, melted the middle of the stack at 5000 K, held it at 3200 K for 4.5 ps, cooled it to 1400 K in 9 ps and then to 100 K, and relaxed it. r²SCAN in our DFT code at 500 eV (PAW, Γ point, dipole correction) then relaxed it for up to 12 steps, towards 0.12 eV/Å. Atoms tagged 0 stayed where the potentials put them, and those tagged 2 moved as one body. The undoped stacks' and crystalline oxides' values were calculated beforehand in our DFT code, with the same PAW files. A threshold shift is the vacuum step of a blank, which is the same stack with a layer of HfO₂, less this stack's. The learned potential is poor for open 4f shells, so it melted La in place of Pm, and only the DFT relaxation tells the two apart. There Pm is trivalent, with its 4f electrons held in the core, so their levels are left out of the gap.", "check_against_measurements": "This method missed its check: for six elements, differences between mean shifts were 0.32 V off, where 0.25 was allowed and predicting no change gives 0.44. That supports a large change's direction, and not its size. The other quantities are unchecked. No measured shift was compared for Pm. No measured shift was compared for W.", "limits": "There is no silicon channel, gate metal or fixed charge, and the layer was put at the interface by hand. The potentials have no explicit long-range electrostatics. PET-MAD's energies favour large dipoles more than r²SCAN's do, so it probably exaggerates differences between layers. The slab's free faces can set its gap. The melt's height is fixed by an assumed volume for each oxide, which the added thickness mostly repeats.", "note": "This is one small glass. Its step scatters from glass to glass by 0.6 to 1.2 V, depending on the layer, so only the mean of many is a prediction. A state's shares are as our DFT code divides it among the atoms, and another division would give other shares.", "caution": "Some of these results are doubtful; see the notes after them.", "zero_of_the_shifts": "The blank only adds HfO₂ to HfO₂, which should shift nothing, yet its vacuum step lies 0.26 ± 0.05 V from that of the stack with no layer, for an unknown cause. So the zero of these shifts is unsure by about that much, and those from the blank were mostly more negative than the measured ones.", "threshold_shift_of_all_cells_V": {"mean": -0.418, "standard_error": 0.075, "cells": 128, "mean_from_the_stack_with_no_layer": -0.153}, "r2SCAN": {"vacuum_step_hafnia_less_silica_eV": -0.371, "slab_gap_eV": 2.5, "highest_filled_state_shares": {"O": 0.94, "Si": 0.0, "Hf": 0.04, "Pm": 0.02, "W": 0.0}, "lowest_empty_state_shares": {"O": 0.41, "Si": 0.02, "Hf": 0.0, "Pm": 0.0, "W": 0.56}, "threshold_shift_V": -0.645, "largest_force_left_eV_per_angstrom": 0.449, "dopants": {"Pm": {"effective_coordination_number": 5.15, "oxygen_bond_angstrom": 2.347, "share_of_its_oxygens_on_Si": 0.21, "share_of_its_oxygens_on_Hf": 0.54}, "W": {"effective_coordination_number": 4.22, "oxygen_bond_angstrom": 1.825, "share_of_its_oxygens_on_Si": 0.22, "share_of_its_oxygens_on_Hf": 0.11}}, "Si_O_Si_bridges": 45, "oxygens_on_one_Si": 6, "O_O_bonds": 0}, "structure_from_the_learned_potentials": {"cell_angstrom": [10.5, 10.5, 30.0], "elements": "O Si O O O Si Si Si Si O O Si O O O O Si O O O O O O Si O Si O O O O O Si O O O O Si O O Si O O Si O Si Si O O O Si Si Si Si O Si Si O Si O O O Si Si O O O O O O O O O O Hf O O O Hf Hf Hf O O O Hf O O O O Hf Hf Hf Hf O Hf Hf O O O O O Hf Hf O O O Hf Hf Hf O O O O O O O Hf O O O O O O O Hf O O Hf Hf Hf O O Hf O O O O Hf O O O O O O Hf Pm O O O O Pm O O O O W O O Pm Pm O O O Pm O O W Pm", "tags": "10011101111111000001100011010111011110101011100001010001110100000111000122221112212121111111212211222121222122221112111221121212211122112211221211111111111111111111111", "positions_angstrom": [[3.033, 1.548, 12.183], [4.524, 10.298, 5.934], [1.972, 4.996, 6.48], [3.349, 0.094, 9.904], [1.426, 3.726, 13.373], [2.38, 4.618, 12.411], [3.104, 3.962, 7.05], [0.06, 6.402, 12.263], [5.87, 9.197, 11.06], [0.824, 8.621, 10.447], [8.556, 8.968, 17.445], [0.466, 9.117, 11.956], [5.145, 0.074, 11.654], [7.516, 3.53, 10.814], [4.598, 0.019, 7.572], [3.506, 0.895, 5.271], [0.924, 6.164, 6.945], [7.426, 4.479, 6.327], [9.435, 8.549, 8.644], [1.645, 6.051, 12.131], [7.421, 9.343, 11.504], [1.912, 10.171, 6.875], [0.801, 6.593, 8.514], [9.848, 1.529, 6.278], [10.391, 7.912, 12.844], [7.312, 2.908, 12.316], [3.828, 8.836, 5.71], [7.758, 1.318, 12.18], [4.62, 3.964, 6.383], [4.424, 2.51, 10.144], [4.632, 5.294, 10.641], [10.456, 7.542, 9.535], [3.237, 8.404, 8.228], [10.487, 10.235, 19.311], [6.183, 5.579, 12.78], [5.418, 7.756, 11.674], [4.037, 1.141, 10.956], [7.57, 10.186, 7.527], [5.705, 3.01, 12.645], [2.565, 8.672, 6.754], [9.899, 10.315, 11.924], [9.697, 3.078, 6.685], [5.307, 4.356, 13.532], [7.028, 6.029, 10.25], [5.807, 6.181, 11.327], [2.15, 1.126, 6.154], [9.974, 0.565, 7.591], [9.91, 5.659, 6.561], [6.497, 2.114, 6.914], [3.787, 4.059, 9.993], [7.138, 0.727, 6.344], [8.431, 0.13, 11.347], [8.919, 4.444, 7.033], [8.658, 4.427, 8.651], [4.135, 9.626, 8.857], [7.336, 4.557, 9.578], [5.521, 9.104, 9.504], [0.602, 4.651, 14.481], [6.092, 4.233, 8.529], [1.8, 9.651, 12.763], [2.488, 2.455, 7.05], [8.942, 10.105, 8.409], [6.124, 3.7, 6.986], [1.508, 7.546, 6.271], [8.492, 1.073, 5.499], [10.0, 5.44, 13.444], [8.611, 0.394, 9.782], [9.907, 6.52, 10.734], [3.309, 4.565, 8.515], [6.03, 0.002, 5.398], [0.724, 1.404, 5.421], [2.483, 3.937, 10.947], [3.578, 2.764, 22.911], [5.328, 3.88, 23.193], [0.082, 5.29, 22.711], [5.322, 5.251, 24.662], [1.849, 3.994, 21.093], [7.058, 9.953, 20.361], [7.312, 6.302, 20.825], [7.081, 1.297, 24.302], [7.079, 0.04, 22.72], [9.044, 9.367, 21.127], [1.827, 0.001, 24.674], [5.248, 4.453, 18.294], [7.076, 8.014, 22.903], [4.248, 4.174, 20.159], [1.545, 6.546, 20.399], [2.931, 0.68, 15.052], [1.049, 10.246, 17.64], [3.358, 10.346, 20.435], [0.175, 4.899, 20.416], [2.726, 2.806, 19.499], [3.567, 5.291, 22.711], [0.141, 2.974, 17.485], [8.832, 3.879, 23.195], [8.825, 5.254, 24.663], [1.795, 9.11, 21.121], [5.331, 6.642, 21.108], [8.834, 0.001, 24.672], [5.329, 0.002, 24.675], [5.326, 9.132, 23.203], [3.576, 5.975, 20.619], [3.576, 0.04, 22.719], [10.304, 3.705, 15.522], [0.081, 2.764, 22.913], [3.572, 6.542, 24.296], [1.829, 3.881, 23.199], [10.252, 0.96, 20.774], [0.08, 0.042, 22.715], [0.075, 8.016, 22.906], [5.332, 2.444, 24.722], [1.821, 7.694, 24.726], [6.836, 4.797, 19.695], [0.757, 8.163, 18.313], [5.196, 9.536, 21.085], [3.58, 1.295, 24.302], [1.752, 1.743, 17.941], [9.425, 6.582, 20.356], [8.826, 4.15, 21.11], [1.831, 2.444, 24.729], [5.327, 7.692, 24.724], [6.353, 5.738, 17.224], [3.958, 6.317, 18.597], [7.074, 6.544, 24.291], [3.777, 4.748, 13.178], [7.071, 5.29, 22.707], [0.196, 8.201, 20.199], [8.827, 9.132, 23.198], [0.081, 1.293, 24.303], [6.352, 2.722, 18.247], [8.627, 9.72, 14.63], [7.984, 3.095, 19.399], [7.083, 2.765, 22.908], [8.822, 7.694, 24.723], [10.209, 2.722, 19.605], [1.798, 1.284, 20.694], [1.825, 9.132, 23.199], [3.574, 8.015, 22.912], [4.185, 1.496, 19.717], [1.079, 4.588, 18.501], [1.825, 5.252, 24.673], [8.83, 2.445, 24.729], [2.918, 9.864, 18.497], [0.075, 6.546, 24.296], [7.832, 5.224, 15.592], [3.724, 3.357, 17.695], [7.453, 7.61, 15.392], [10.036, 1.141, 16.907], [8.128, 3.411, 13.58], [1.86, 6.483, 17.295], [4.938, 9.182, 16.174], [6.246, 10.231, 18.613], [1.636, 5.607, 15.214], [7.202, 8.005, 19.798], [9.207, 8.441, 15.933], [0.459, 1.354, 13.941], [9.761, 6.711, 16.148], [6.214, 9.424, 14.448], [8.629, 1.531, 15.091], [6.469, 0.927, 15.411], [0.451, 9.206, 15.936], [8.171, 1.28, 20.347], [4.872, 1.038, 17.258], [5.712, 4.29, 15.04], [8.767, 3.727, 17.666], [2.038, 0.792, 13.576], [5.92, 7.948, 17.779]]}, "structure_after_r2SCAN": {"cell_angstrom": [10.5, 10.5, 30.0], "elements": "O Si O O O Si Si Si Si O O Si O O O O Si O O O O O O Si O Si O O O O O Si O O O O Si O O Si O O Si O Si Si O O O Si Si Si Si O Si Si O Si O O O Si Si O O O O O O O O O O Hf O O O Hf Hf Hf O O O Hf O O O O Hf Hf Hf Hf O Hf Hf O O O O O Hf Hf O O O Hf Hf Hf O O O O O O O Hf O O O O O O O Hf O O Hf Hf Hf O O Hf O O O O Hf O O O O O O Hf Pm O O O O Pm O O O O W O O Pm Pm O O O Pm O O W Pm", "tags": "10011101111111000001100011010111011110101011100001010001110100000111000122221112212121111111212211222121222122221112111221121212211122112211221211111111111111111111111", "positions_angstrom": [[3.004, 1.584, 12.132], [4.524, 10.298, 5.934], [1.972, 4.996, 6.48], [3.333, 0.084, 9.88], [1.254, 3.388, 13.167], [2.276, 4.372, 12.277], [3.104, 3.962, 7.05], [0.059, 6.333, 12.14], [5.797, 9.106, 11.064], [0.914, 8.603, 10.436], [8.219, 8.908, 17.029], [0.535, 9.097, 11.964], [5.079, -0.019, 11.665], [7.486, 3.417, 10.753], [4.598, 0.019, 7.572], [3.506, 0.895, 5.271], [0.924, 6.164, 6.945], [7.426, 4.479, 6.327], [9.435, 8.549, 8.644], [1.587, 5.803, 11.977], [7.337, 9.263, 11.479], [1.912, 10.171, 6.875], [0.801, 6.593, 8.514], [9.848, 1.529, 6.278], [10.637, 7.8, 12.842], [7.218, 2.829, 12.248], [3.828, 8.836, 5.71], [7.739, 1.26, 12.172], [4.62, 3.964, 6.383], [4.454, 2.438, 10.08], [4.555, 5.206, 10.674], [10.488, 7.585, 9.523], [3.237, 8.404, 8.228], [10.043, 10.249, 18.914], [5.967, 5.434, 12.871], [5.349, 7.665, 11.687], [4.004, 1.11, 10.971], [7.57, 10.186, 7.527], [5.6, 2.863, 12.534], [2.565, 8.672, 6.754], [9.789, 10.086, 11.862], [9.697, 3.078, 6.685], [5.136, 4.114, 13.523], [6.979, 5.929, 10.363], [5.719, 6.072, 11.405], [2.15, 1.126, 6.154], [9.974, 0.565, 7.591], [9.91, 5.659, 6.561], [6.497, 2.114, 6.914], [3.78, 3.964, 9.96], [7.138, 0.727, 6.344], [8.36, 0.027, 11.347], [8.919, 4.444, 7.033], [8.658, 4.427, 8.651], [4.135, 9.626, 8.857], [7.328, 4.52, 9.59], [5.487, 9.034, 9.499], [0.331, 4.465, 14.208], [6.092, 4.233, 8.529], [1.693, 9.965, 12.715], [2.488, 2.455, 7.05], [8.942, 10.105, 8.409], [6.124, 3.7, 6.986], [1.508, 7.546, 6.271], [8.492, 1.073, 5.499], [9.853, 5.254, 13.113], [8.557, 0.361, 9.784], [9.852, 6.589, 10.669], [3.309, 4.565, 8.515], [6.03, 0.002, 5.398], [0.724, 1.404, 5.421], [2.412, 3.754, 10.799], [3.033, 2.808, 22.462], [4.783, 3.925, 22.743], [-0.464, 5.335, 22.261], [4.776, 5.296, 24.212], [1.376, 4.077, 20.635], [6.557, 9.971, 19.917], [6.767, 6.31, 20.325], [6.536, 1.342, 23.852], [6.534, 0.085, 22.271], [8.514, 9.385, 20.678], [1.282, 0.045, 24.224], [4.755, 4.485, 17.725], [6.53, 8.059, 22.454], [3.787, 4.226, 19.643], [0.966, 6.582, 20.066], [2.42, 1.034, 14.997], [0.653, 10.203, 17.257], [2.851, 10.408, 20.054], [-0.373, 4.946, 20.012], [2.304, 2.827, 19.097], [3.021, 5.336, 22.261], [-0.305, 2.899, 17.171], [8.287, 3.923, 22.746], [8.28, 5.298, 24.213], [1.277, 9.161, 20.686], [4.754, 6.68, 20.511], [8.288, 0.046, 24.223], [4.784, 0.046, 24.226], [4.781, 9.176, 22.753], [2.978, 5.949, 20.166], [3.03, 0.084, 22.269], [10.03, 3.56, 15.23], [-0.464, 2.808, 22.464], [3.027, 6.587, 23.847], [1.284, 3.926, 22.75], [9.752, 0.99, 20.341], [-0.465, 0.086, 22.265], [-0.471, 8.06, 22.456], [4.787, 2.488, 24.272], [1.276, 7.739, 24.276], [6.332, 4.833, 19.149], [0.405, 8.197, 17.946], [4.67, 9.545, 20.629], [3.035, 1.339, 23.852], [1.29, 1.728, 17.63], [8.874, 6.609, 19.876], [8.252, 4.202, 20.661], [1.286, 2.488, 24.28], [4.781, 7.736, 24.274], [5.759, 6.026, 16.835], [3.237, 6.343, 18.125], [6.528, 6.589, 23.842], [3.598, 4.423, 13.148], [6.526, 5.334, 22.257], [-0.322, 8.232, 19.779], [8.281, 9.176, 22.749], [-0.465, 1.337, 23.853], [5.814, 2.739, 17.813], [8.272, 9.784, 14.361], [7.451, 3.109, 18.942], [6.537, 2.81, 22.459], [8.277, 7.738, 24.273], [9.658, 2.765, 19.215], [1.297, 1.353, 20.306], [1.279, 9.176, 22.75], [3.029, 8.059, 22.462], [3.736, 1.525, 19.34], [0.512, 4.625, 18.096], [1.28, 5.296, 24.223], [8.285, 2.489, 24.279], [2.583, 9.872, 18.088], [-0.471, 6.59, 23.846], [7.437, 5.316, 15.445], [3.21, 3.354, 17.247], [7.314, 7.514, 14.761], [9.604, 1.064, 16.596], [7.895, 3.432, 13.547], [1.2, 6.391, 16.857], [4.519, 9.135, 15.876], [5.747, 10.249, 18.193], [1.42, 5.439, 14.808], [6.652, 8.02, 19.326], [8.888, 8.393, 15.535], [-0.056, 1.27, 13.727], [9.453, 6.624, 15.866], [5.928, 9.359, 14.293], [8.186, 1.501, 14.922], [6.046, 0.882, 15.143], [0.134, 9.136, 15.552], [7.656, 1.297, 19.888], [4.445, 1.03, 16.88], [5.47, 4.0, 15.053], [8.239, 3.646, 17.154], [1.652, 1.202, 13.462], [4.954, 8.013, 17.721]]}, "notes_on_the_results": {"known_limit": "Where our DFT code holds a lanthanide's 4f shell in the core, it uses pslibrary's PAW files with an added f projector. That projector was set by agreement with VASP, so a repeat in VASP isn't wholly independent. "}, "run_times": ["melt and quench of 2 cells with the learned potential PET-MAD, 64 runs (167 atoms): 3,200 to 5,192 s each on 4 vCPUs (AMD EPYC, Intel Xeon).", "r²SCAN relaxation in our DFT code, 128 runs (167 atoms): 168 to 844 s each on 16 vCPUs (AMD EPYC, Intel Xeon).", "HSE06 single point in our DFT code, 4 runs (167 atoms): 476 to 1,114 s each on 16 vCPUs (AMD EPYC, Intel Xeon)."]}